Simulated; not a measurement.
{"material": "amorphous SiO₂/largely crystalline HfO₂ with an oxide layer of 50% Ga and 50% Lu", "family": "dipole layers between amorphous silica and largely crystalline hafnia", "design": {"dopant": "Ga", "codopant": "Lu", "share": 50}, "added_cations_1e14_per_cm2": {"Ga": 3.63, "Lu": 3.63}, "method": "Learned potentials made this structure. NEP89 quenched the two films, and PET-MAD relaxed them, and then, with every mass set to 25 u, melted the middle of the stack at 5000 K, held it at 3200 K for 4.5 ps, cooled it to 1400 K in 9 ps and then to 100 K, and relaxed it. r²SCAN at 500 eV (PAW, Γ point, dipole correction) then relaxed it for up to 12 steps, towards 0.12 eV/Å. Atoms tagged 0 stayed where the potentials put them, and those tagged 2 moved as one body. The undoped stacks' and crystalline oxides' values were calculated beforehand in the DFT code, with the same PAW files. A threshold shift is the vacuum step of a blank, which is the same stack with a layer of HfO₂, less this stack's.", "check_against_measurements": "This method missed its check: for six elements, differences between mean shifts were 0.32 V off, where 0.25 was allowed and predicting no change gives 0.44. That supports a large change's direction, and not its size. The other quantities are unchecked. No measured shift was compared for Ga. No measured shift was compared for Lu.", "limits": "There is no silicon channel, gate metal or fixed charge, and the layer was put at the interface by hand. The potentials have no explicit long-range electrostatics. PET-MAD's energies favour large dipoles more than r²SCAN's do, so it probably exaggerates differences between layers. The slab's free faces can set its gap. The melt's height is fixed by an assumed volume for each oxide, which the added thickness mostly repeats.", "note": "This is one small glass. Its step scatters from glass to glass by 0.6 to 1.2 V, depending on the layer, so only the mean of many is a prediction. A state's shares are as the DFT code divides it among the atoms, and another division would give other shares.", "zero_of_the_shifts": "The blank only adds HfO₂ to HfO₂, which should shift nothing, yet its vacuum step lies 0.26 ± 0.05 V from that of the stack with no layer, for an unknown cause. So the zero of these shifts is unsure by about that much, and those from the blank were mostly more negative than the measured ones.", "threshold_shift_of_all_cells_V": {"mean": 0.022, "standard_error": 0.071, "cells": 127, "mean_from_the_stack_with_no_layer": 0.288}, "r2SCAN": {"vacuum_step_hafnia_less_silica_eV": -0.834, "slab_gap_eV": 3.942, "highest_filled_state_shares": {"O": 0.95, "Si": 0.0, "Hf": 0.04, "Ga": 0.0, "Lu": 0.0}, "lowest_empty_state_shares": {"O": 0.59, "Si": 0.05, "Hf": 0.11, "Ga": 0.17, "Lu": 0.08}, "threshold_shift_V": -0.082, "largest_force_left_eV_per_angstrom": 0.087, "dopants": {"Ga": {"effective_coordination_number": 3.67, "oxygen_bond_angstrom": 1.842, "share_of_its_oxygens_on_Si": 0.6, "share_of_its_oxygens_on_Hf": 0.4}, "Lu": {"effective_coordination_number": 4.57, "oxygen_bond_angstrom": 2.189, "share_of_its_oxygens_on_Si": 0.59, "share_of_its_oxygens_on_Hf": 0.41}}, "Si_O_Si_bridges": 39, "oxygens_on_one_Si": 18, "O_O_bonds": 0}, "structure_from_the_learned_potentials": {"cell_angstrom": [10.5, 10.5, 29.0], "elements": "O O O O O O O O O O Si O O Si O Si O Si Si Si O O Si O Si Si O O O O O O O O O Si Si Si Si O O O O Si Si Si Si O O O O O O Si O Si Si Si O Si Si O O O Si O O O O O O O O O Hf O O Hf O O O O Hf Hf O Hf Hf O O O O O O O Hf Hf Hf O O O Hf O O O O Hf O O O O O Hf Hf O O O O Hf O O O Hf Hf O O Hf Hf O O O Hf O Hf O O Hf Hf O Hf O Hf O O O Ga Lu O Lu O Ga O O O O O Ga Lu Lu Ga O O O O O", "tags": "11111101011001100110110011000111111010000000110010101101010001010100000021221212222211112112111112211221111222121222221121212211222221111121221111111111111111111111", "positions_angstrom": [[2.733, 5.13, 12.757], [0.02, 5.597, 15.482], [9.317, 9.832, 10.716], [1.16, 0.504, 10.111], [9.753, 5.106, 11.331], [1.25, 0.477, 14.766], [4.453, 9.65, 6.782], [3.58, 9.853, 14.714], [8.537, 1.467, 6.333], [8.562, 7.23, 10.503], [4.005, 6.059, 12.418], [7.376, 3.233, 5.02], [0.946, 4.693, 7.022], [1.373, 5.366, 16.363], [6.094, 0.208, 10.627], [6.876, 3.673, 8.944], [5.668, 2.308, 6.545], [4.377, 8.819, 13.661], [1.246, 2.125, 10.314], [7.638, 4.477, 6.061], [7.556, 4.72, 9.991], [6.975, 2.135, 9.397], [7.037, 1.801, 5.806], [3.736, 7.984, 8.841], [7.413, 9.987, 16.904], [10.33, 10.258, 9.551], [4.227, 7.091, 6.434], [0.634, 2.072, 6.614], [2.06, 8.692, 6.916], [8.059, 6.409, 14.121], [1.841, 3.918, 15.769], [4.198, 6.2, 10.771], [1.266, 2.257, 18.436], [10.253, 2.538, 10.964], [6.713, 0.857, 16.443], [10.15, 5.696, 7.046], [8.888, 8.492, 11.522], [1.544, 3.213, 7.352], [5.978, 0.838, 9.193], [6.539, 0.26, 5.429], [0.088, 8.867, 8.748], [5.784, 6.479, 8.411], [7.687, 3.846, 7.559], [4.573, 2.698, 7.671], [6.107, 9.341, 11.43], [4.871, 7.123, 9.625], [0.469, 8.68, 7.166], [9.09, 5.178, 5.921], [5.827, 8.139, 10.421], [5.279, 3.87, 8.586], [4.925, 9.69, 12.464], [10.352, 9.984, 6.39], [2.415, 2.502, 11.307], [2.834, 0.85, 14.813], [9.738, 0.863, 8.521], [9.839, 3.595, 12.098], [5.798, 6.813, 6.804], [8.848, 5.721, 10.024], [4.536, 1.378, 8.627], [9.944, 0.983, 6.92], [3.575, 8.362, 7.252], [7.469, 8.956, 12.215], [6.461, 5.6, 5.975], [6.448, 7.733, 19.97], [6.073, 9.755, 6.645], [9.976, 8.024, 12.587], [9.519, 5.755, 8.539], [6.605, 8.215, 6.493], [3.15, 3.108, 7.011], [6.627, 10.364, 8.061], [1.504, 2.949, 8.939], [10.481, 7.232, 6.649], [4.664, 1.321, 22.162], [4.589, 7.123, 18.326], [1.162, 8.042, 23.552], [1.16, 9.296, 21.969], [2.996, 2.651, 20.214], [6.411, 5.458, 22.451], [3.293, 4.334, 18.096], [1.164, 6.571, 22.164], [6.41, 4.083, 23.922], [8.158, 9.298, 21.969], [9.912, 5.46, 22.452], [4.664, 2.791, 23.553], [8.322, 7.676, 18.258], [1.324, 3.752, 19.807], [6.512, 2.715, 17.126], [10.018, 5.275, 20.325], [8.161, 6.574, 22.162], [8.406, 5.232, 18.332], [3.892, 9.819, 18.144], [1.165, 4.045, 21.972], [9.89, 8.03, 20.226], [6.356, 10.278, 20.297], [2.722, 6.462, 18.635], [1.152, 9.118, 19.851], [3.052, 1.158, 18.719], [2.914, 1.643, 23.979], [2.911, 4.084, 23.93], [9.919, 0.042, 20.287], [8.28, 4.007, 19.884], [9.907, 1.645, 23.979], [2.914, 6.895, 23.98], [6.429, 4.977, 20.354], [8.168, 9.196, 15.703], [8.042, 9.083, 19.843], [8.442, 10.303, 18.164], [6.411, 9.335, 23.927], [8.162, 1.326, 22.153], [4.662, 6.573, 22.16], [2.801, 10.494, 20.332], [9.909, 0.208, 22.452], [4.604, 3.893, 19.679], [6.41, 6.892, 23.978], [9.912, 6.894, 23.978], [4.668, 9.298, 21.967], [4.659, 4.046, 21.971], [2.911, 0.209, 22.452], [2.898, 7.958, 20.077], [0.882, 5.173, 18.0], [1.161, 1.321, 22.169], [4.775, 8.94, 19.84], [4.663, 8.042, 23.551], [3.258, 2.073, 13.9], [2.912, 9.336, 23.921], [8.162, 2.792, 23.548], [6.643, 6.406, 18.299], [8.654, 3.577, 13.197], [8.162, 4.05, 21.966], [6.416, 1.642, 23.976], [8.161, 8.043, 23.553], [9.91, 4.086, 23.923], [6.414, 0.206, 22.451], [2.877, 5.243, 20.288], [1.001, 10.368, 18.122], [9.903, 6.611, 18.793], [9.777, 1.368, 18.733], [5.908, 4.459, 18.111], [1.162, 2.794, 23.556], [6.4, 6.526, 16.255], [2.913, 5.456, 22.456], [9.907, 9.336, 23.924], [1.09, 7.673, 18.363], [5.107, 3.465, 15.742], [3.464, 3.39, 16.462], [9.992, 6.19, 13.433], [2.957, 1.414, 16.426], [4.484, 8.441, 16.618], [5.538, 8.353, 14.679], [7.302, 7.75, 15.087], [7.927, 2.43, 18.685], [5.327, 5.519, 13.114], [9.988, 2.822, 20.11], [3.575, 7.55, 13.081], [7.812, 3.633, 15.88], [0.867, 0.692, 16.499], [9.759, 3.377, 15.189], [6.488, 4.913, 14.707], [2.404, 3.357, 12.882], [2.555, 6.482, 16.473], [0.547, 3.727, 13.23], [9.913, 1.76, 16.611], [4.849, 2.159, 18.523], [6.265, 9.003, 17.527]]}, "structure_after_r2SCAN": {"cell_angstrom": [10.5, 10.5, 29.0], "elements": "O O O O O O O O O O Si O O Si O Si O Si Si Si O O Si O Si Si O O O O O O O O O Si Si Si Si O O O O Si Si Si Si O O O O O O Si O Si Si Si O Si Si O O O Si O O O O O O O O O Hf O O Hf O O O O Hf Hf O Hf Hf O O O O O O O Hf Hf Hf O O O Hf O O O O Hf O O O O O Hf Hf O O O O Hf O O O Hf Hf O O Hf Hf O O O Hf O Hf O O Hf Hf O Hf O Hf O O O Ga Lu O Lu O Ga O O O O O Ga Lu Lu Ga O O O O O", "tags": "11111101011001100110110011000111111010000000110010101101010001010100000021221212222211112112111112211221111222121222221121212211222221111121221111111111111111111111", "positions_angstrom": [[2.656, 5.038, 12.731], [0.041, 5.357, 15.419], [9.352, 9.819, 10.735], [1.184, 0.482, 10.08], [9.726, 5.036, 11.314], [1.25, 0.254, 14.623], [4.453, 9.65, 6.782], [3.563, 9.623, 14.632], [8.537, 1.467, 6.333], [8.594, 7.219, 10.492], [3.966, 5.901, 12.326], [7.376, 3.233, 5.02], [0.946, 4.693, 7.022], [1.43, 5.084, 16.222], [6.098, 0.137, 10.595], [6.876, 3.673, 8.944], [5.668, 2.308, 6.545], [4.396, 8.646, 13.575], [1.236, 2.102, 10.292], [7.638, 4.477, 6.061], [7.543, 4.725, 9.988], [6.969, 2.136, 9.412], [7.037, 1.801, 5.806], [3.736, 7.984, 8.841], [7.398, 9.601, 16.742], [10.336, 10.255, 9.55], [4.227, 7.091, 6.434], [0.634, 2.072, 6.614], [2.06, 8.692, 6.916], [8.112, 6.146, 13.9], [1.927, 3.681, 15.543], [4.141, 6.067, 10.678], [1.264, 1.866, 18.288], [10.213, 2.475, 10.886], [6.708, 0.481, 16.294], [10.15, 5.696, 7.046], [8.93, 8.465, 11.526], [1.544, 3.213, 7.352], [5.978, 0.838, 9.193], [6.539, 0.26, 5.429], [0.088, 8.867, 8.748], [5.784, 6.479, 8.411], [7.687, 3.846, 7.559], [4.573, 2.698, 7.671], [6.13, 9.284, 11.424], [4.84, 7.075, 9.621], [0.469, 8.68, 7.166], [9.09, 5.178, 5.921], [5.787, 8.036, 10.492], [5.279, 3.87, 8.586], [4.982, 9.632, 12.491], [10.352, 9.984, 6.39], [2.381, 2.489, 11.299], [2.831, 0.626, 14.699], [9.738, 0.863, 8.521], [9.754, 3.492, 12.033], [5.798, 6.813, 6.804], [8.848, 5.708, 10.022], [4.536, 1.378, 8.627], [9.944, 0.983, 6.92], [3.575, 8.362, 7.252], [7.502, 8.911, 12.195], [6.461, 5.6, 5.975], [6.494, 7.314, 19.781], [6.073, 9.755, 6.645], [10.023, 7.974, 12.574], [9.519, 5.755, 8.539], [6.605, 8.215, 6.493], [3.15, 3.108, 7.011], [6.627, 10.364, 8.061], [1.504, 2.949, 8.939], [10.481, 7.232, 6.649], [4.691, 0.886, 22.008], [4.628, 6.734, 18.16], [1.189, 7.607, 23.397], [1.186, 8.861, 21.814], [3.017, 2.263, 20.04], [6.437, 5.023, 22.297], [3.37, 3.994, 17.909], [1.191, 6.136, 22.009], [6.437, 3.648, 23.767], [8.185, 8.863, 21.814], [9.938, 5.024, 22.297], [4.69, 2.356, 23.399], [8.376, 7.29, 18.072], [1.32, 3.337, 19.675], [6.528, 2.355, 16.946], [10.053, 4.858, 20.161], [8.188, 6.139, 22.007], [8.444, 4.841, 18.179], [3.913, 9.444, 18.001], [1.191, 3.61, 21.817], [9.912, 7.614, 20.077], [6.387, 9.856, 20.139], [2.774, 6.083, 18.526], [1.182, 8.733, 19.696], [3.077, 0.788, 18.558], [2.94, 1.208, 23.825], [2.938, 3.649, 23.775], [9.943, -0.374, 20.119], [8.284, 3.613, 19.723], [9.934, 1.209, 23.824], [2.94, 6.46, 23.825], [6.448, 4.535, 20.217], [8.17, 8.842, 15.53], [8.083, 8.66, 19.679], [8.423, 9.911, 18.01], [6.438, 8.9, 23.772], [8.189, 0.891, 21.998], [4.688, 6.138, 22.006], [2.79, 10.111, 20.167], [9.936, -0.227, 22.298], [4.639, 3.497, 19.516], [6.437, 6.457, 23.824], [9.938, 6.459, 23.823], [4.694, 8.862, 21.812], [4.685, 3.611, 21.816], [2.938, -0.226, 22.297], [2.948, 7.563, 19.942], [0.951, 4.796, 17.836], [1.187, 0.886, 22.014], [4.831, 8.526, 19.681], [4.69, 7.607, 23.397], [3.224, 1.874, 13.8], [2.939, 8.9, 23.766], [8.188, 2.357, 23.393], [6.686, 6.029, 18.05], [8.535, 3.366, 13.082], [8.188, 3.615, 21.811], [6.443, 1.206, 23.822], [8.187, 7.608, 23.398], [9.937, 3.651, 23.768], [6.441, -0.229, 22.296], [2.893, 4.827, 20.134], [1.003, 9.967, 17.932], [9.938, 6.216, 18.639], [9.758, 0.975, 18.586], [5.952, 4.084, 17.954], [1.188, 2.359, 23.401], [6.488, 6.078, 16.021], [2.939, 5.021, 22.302], [9.933, 8.9, 23.769], [1.132, 7.285, 18.239], [5.179, 3.123, 15.53], [3.538, 3.1, 16.271], [10.106, 6.107, 13.38], [2.99, 1.152, 16.3], [4.398, 8.062, 16.47], [5.517, 8.06, 14.572], [7.275, 7.403, 14.933], [7.934, 2.047, 18.52], [5.28, 5.295, 12.989], [9.984, 2.406, 19.968], [3.588, 7.424, 12.918], [7.849, 3.296, 15.748], [0.848, 0.355, 16.362], [9.772, 3.093, 15.091], [6.639, 4.492, 14.358], [2.351, 3.255, 12.916], [2.599, 6.211, 16.332], [0.457, 3.608, 13.172], [9.907, 1.439, 16.471], [4.883, 1.782, 18.363], [6.268, 8.565, 17.325]]}, "run_times": ["melt and quench of 2 cells with the learned potential PET-MAD, 64 runs (164 atoms): 2,019 to 6,539 s each on 4 vCPUs (AMD EPYC, Intel Xeon).", "r²SCAN relaxation, 128 runs (164 atoms): 152 to 1,283 s each on 16 vCPUs (AMD EPYC, Intel Xeon).", "HSE06 single point, 3 runs (164 atoms): 629 to 732 s each on 16 vCPUs (AMD EPYC)."]}